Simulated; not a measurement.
{"formula": "GaV4S8", "space_group": "F-43m", "property": "plasma frequency and Fermi velocity", "method": {"name": "r²SCAN", "program": "The DFT code and BoltzTraP2 26.3.1", "known_error": "In our tests on 28 metals, its plasma frequencies missed the measured ones by 13% in the median and were mostly too high, most of all in the magnets Fe and FeSn, at 1.7 and 2.6 times the measured."}, "notes": ["BoltzTraP2 interpolated the bands from 45 irreducible k-points. The sums over the Fermi surface are at 300 K, without spin–orbit coupling. The plasma frequency is Drude's, unscreened. All electrons are taken to have one mean free path λ, which isn't calculated. Correlations that make electrons heavier are left out.", "These are the figures of the magnetic order that is given, and can change much with that order.", "The remaining notes are on the crystal's structure and ground state.", "Without a U, r²SCAN can turn an insulating sulfide or selenide with moments into a metal, as r²SCAN did GaV₄S₈ in our tests, though most such metals had no gap in HSE06 either.", "r²SCAN can give a metal moments that are too large, or that the real one lacks, and can choose the wrong order."], "caution": "Some of these results are doubtful; see the notes after them.", "structure": {"cell": {"a": 9.702}, "sites": [["Ga", "4a", 0, 0, 0], ["V", "16e", 0.3938, 0.3938, 0.3938], ["S", "16e", 0.1357, 0.1357, 0.1357], ["S", "16e", 0.6284, 0.6284, 0.6284]], "relaxed_in": "r²SCAN", "starting_structure": "a measured one from the Crystallography Open Database"}, "values": {"plasma_frequency_eV": 1.0, "rms_fermi_velocity_1e5_m_per_s": 1.72, "resistivity_times_mean_free_path_1e-16_ohm_m2": 89.8, "spin_polarisation_of_current_percent": -100}, "measured": ["The measured band gap is 0.26 eV, at 300 K, by extrapolating the optical conductivity's edge, on a single crystal, taken here to be of the form with space group F-43m (Reschke et al., arXiv:1912.11079, 2019).", "A measured gap includes the effects of vibrations and of spin–orbit coupling, which usually narrow it, and an optical one is lower again by the exciton's binding. Where the gap is indirect, a value that isn't said to be direct or indirect may be the lowest direct gap."], "ground_state": {"method": "r²SCAN", "program": "dft", "energy_above_hull_meV_per_atom": 0, "magnetic_order": "ferromagnetic"}, "notes_on_the_results": {"notes": ["A gap has been measured in this crystal, though the bands that are used here have none. So it may really be no metal, and the results hold only for the calculated state.", "The mean plasma frequency is 0.00 eV for the majority spin and 1.00 eV for the minority spin, which add in squares. In these sums the two spins have 0.00 and 0.23 states per eV and atom. With one relaxation time, the current's spin polarisation is 100%, in favour of the minority spin.", "The remaining notes are on the crystal's structure and ground state.", "The V ions lie on a symmetry axis and, by a rough count from the net moment, may have their d level partly filled, and no run started from a Jahn–Teller distortion that alternates from ion to ion. So r²SCAN could have missed a gap that needs such a distortion, or an order of the orbitals or charges."]}, "run_times": {"this_property": ["r²SCAN single point with band energies, 3 runs (13 atoms, 432 k-points, spin-polarised): from 30 s (bands at 20 k-points) to 38 s (bands at 45 k-points) on 16 vCPUs, summing to 1.8 min.", "BoltzTraP2, band interpolation and Boltzmann transport, 2 runs (13 atoms, 6 bands): 4 s (20 irreducible k-points) and 4 s (45 irreducible k-points) on 4 vCPUs (AMD EPYC).", "Together these used 29 vCPU-minutes."]}}